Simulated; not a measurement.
{"formula": "Zr3N4", "space_group": "I-43d", "property": "doping limits", "method": {"name": "r²SCAN supercells of the charged native defects, at one k-point, corrected for their size, and set against HSE06's band edges", "program": "VASP 6.6.1, with our DFT code for the band edges and the permittivity, and pydefect 0.10.1 for the correction", "known_error": "Where two crystals' limits differed by 0.75 eV or more, the one with the lower value had reached the higher measured carrier density in 26 of 26 p-type pairs, mostly against three oxides, and 36 of 47 n-type ones, and in wide gaps the limits can be too hopeful by 0.7 eV or more."}, "notes": ["The limits are from vacancies of Zr and N; interstitial Zr and N; the antisites N on Zr and Zr on N. Net charges are in brackets, with any spin. With its electrons paired, each is taken at its usual charges, or, if it has none, at growing charges of both signs, up to one that is too great for it, and beyond 4 only as far as its ions' full charges lead. Unpaired electrons are tried where one of those states has a level for them. A listed state needn't be the defect's stable one anywhere in the gap, and at a high charge may include carriers that the host traps beside it. The supercell has 56 atoms, and its images lie 9.6 Å apart. There, at one mean-value k-point, away from Γ, VASP relaxed 75 defect structures with PBEsol, and then, with r²SCAN, each defect's best at each charge that it held. A relaxation stops, often at its first step in the second functional, once it is predicted to gain under 4 meV more in the first or 8 meV in the second, and that gain is counted. One that runs out of steps may have up to 50 meV left. The size correction (after Kumagai and Oba) uses a static permittivity of 44.", "A limit is the Fermi level at which the first of these native defects costs nothing, and says nothing of whether a dopant dissolves or is shallow.", "The remaining notes are on the crystal's structure and ground state.", "The measured crystal that matches it was made under high pressure, and may be only metastable at normal pressure.", "A real form can lie above another if it is made at high pressure or temperature. DFT can also misrank two forms, as r²SCAN puts rutile above anatase, and hcp Co above bcc."], "caution": "Some of these results are doubtful; see the notes after them.", "structure": {"cell": {"a": 6.776}, "sites": [["Zr", "12a", 0.375, 0, 0.25], ["N", "16c", 0.0647, 0.0647, 0.0647]], "relaxed_in": "r²SCAN", "starting_structure": "a measured one from the Crystallography Open Database"}, "values": {"host_band_gap_eV": 1.56, "p_type_limit_above_valence_band_eV": 0.12, "n_type_limit_below_conduction_band_eV": -0.08, "growth_for_these_limits": "the only one that competing phases leave"}, "ground_state": {"method": "r²SCAN", "program": "our DFT code", "energy_above_hull_meV_per_atom": 61, "magnetic_order": "none"}, "notes_on_the_results": {"notes": ["Aligned by the mean electrostatic potential, HSE06's valence-band top lies 0.44 eV below r²SCAN's, and its conduction-band bottom 0.12 eV above r²SCAN's, whose gap is 1.01 eV with the supercell's settings. The chemical potentials are bounded by the crystal's competing phases, calculated in our DFT code with r²SCAN at 0 K, and by N₂ at 1000 K and 1 bar, with free energies from CODATA and the NIST-JANAF tables. Any lower form of its own formula is ignored. These energies put the crystal 32 meV per atom above its competing phases of other formulas, so it is taken as level with them, which narrows the chemical potentials' range or fixes them.", "p-type limit: 0.12 eV, counted from the valence-band top into the gap. With the Fermi level there, the N vacancy (3+) costs nothing. By HSE06's edges that is too near the edge to tell whether p-type doping is hindered. This is with chemical potentials, counted from the elements at 0 K, of −4.15 eV for Zr and 0.00 eV for N, in equilibrium with solid Zr₄N₅ from OQMD. By these energies the crystal can't form from N₂ at 1000 K and 1 bar (−1.03 eV for N). The limit depends on how stable solid Zr₄N₅ really is, for which only a predicted structure was used.", "In that growth, with the Fermi level at the valence-band top, the formation energies, in the order in which the donors would pin it, are −0.36 eV for the N vacancy (3+), 0.30 eV for the N vacancy (2+, spin 1/2), 2.38 eV for interstitial N (3+), 8.49 eV for Zr on N (7+), 1.24 eV for the N vacancy (+), 8.49 eV for Zr on N (6+, spin 1/2), 2.93 eV for interstitial N (2+, spin 1/2), 8.63 eV for Zr on N (5+), 9.53 eV for Zr on N (4+, spin 1/2), 10.04 eV for interstitial Zr (4+), 3.21 eV for interstitial N (+), 10.43 eV for Zr on N (3+), 11.15 eV for interstitial Zr (3+, spin 1/2), 5.02 eV for N on Zr (+), 11.70 eV for Zr on N (2+, spin 1/2) and 13.02 eV for Zr on N (+). Around the N vacancy (3+), its 6 nearest Zr (at first 2.22 to 2.49 Å away) move about 0.1 Å outwards, and its 3 nearest N (at first 2.66 Å away) move about 0.3 Å inwards.", "n-type limit: −0.08 eV, counted from the conduction-band bottom into the gap, and so inside the band. Only with the Fermi level there would the Zr vacancy (4−) cost nothing. By HSE06's edges that is too near the edge to tell whether n-type doping is hindered. This is in the same growth. The limit depends on how stable solid Zr₄N₅ really is, for which only a predicted structure was used.", "In that growth, with the Fermi level at the conduction-band bottom, the formation energies, in the order in which the acceptors would pin it, are 0.32 eV for the Zr vacancy (4−), 2.81 eV for N on Zr (5−), 3.35 eV for N on Zr (4−, spin 1/2), 3.84 eV for N on Zr (3−, spin 1), 5.99 eV for interstitial N (3−), 6.18 eV for the N vacancy (3−), 4.39 eV for N on Zr (2−, spin 1/2), 5.50 eV for the N vacancy (2−, spin 1/2), 2.89 eV for interstitial N (−), 5.95 eV for interstitial N (2−, spin 1/2), 5.02 eV for N on Zr (−), 16.63 eV for Zr on N (3−, spin 1), 16.05 eV for Zr on N (2−, spin 1/2) and 15.36 eV for Zr on N (−). Where a defect costs more at a greater charge, by these energies it never takes that charge with the Fermi level in the gap. Around the Zr vacancy (4−), its 8 nearest N (at first 2.22 to 2.49 Å away) move about 0.1 Å outwards.", "N on Zr (3+) and N on Zr (2+) are left out, since each doesn't hold that charge here, and takes electrons from the valence band or from distant atoms. The N vacancy (−), N on Zr (7−) and N on Zr (6−) are left out, since each doesn't hold that charge here, and gives electrons to the conduction band or to distant atoms. Whether a defect holds a charge was tested only in PBEsol or r²SCAN, so a state that is left out might be held with the Fermi level between r²SCAN's band edge and HSE06's. Both limits lie beyond r²SCAN's own band edges, so such a state could pin the Fermi level sooner. A hole or an electron in a wide orbital that is made of a band's own states is taken to move with that band's edge from r²SCAN to HSE06. The formation energies above include that change, which is 0.46 eV for the N vacancy (3−), 0.35 eV for the N vacancy (2−, spin 1/2), 0.23 eV for Zr on N (−), 0.35 eV for Zr on N (3−, spin 1) and 0.35 eV for Zr on N (2−, spin 1/2).", "The remaining notes are on the crystal's structure and ground state.", "The crystal lies 61 meV per atom above another structure of this formula, one from the Materials Project in space group Pnma.", "At its size, the gap in r²SCAN is typically 20 to 40% too narrow, by our tests, and can be under half the real one."]}, "run_times": {"this_property": ["Our DFT code, r²SCAN single point (14 atoms, 4×4×4 k-mesh): 8 s on 4 vCPUs (AMD EPYC).", "Our DFT code, HSE06 single point with band energies (14 atoms, 5×5×5 k-mesh, bands at 1 k-point): 42 s on 16 vCPUs (AMD EPYC).", "Our DFT code, r²SCAN single point with band energies (14 atoms, 5×5×5 k-mesh, bands at 4 k-points): 7 s on 4 vCPUs (AMD EPYC).", "Our DFT code, r²SCAN DFPT Γ-point phonons, permittivity and Born charges with their ground state (14 atoms, 6×6×6 k-mesh, further k-points of its own for the field's response): 42 s on 16 vCPUs (AMD EPYC).", "pydefect, finite-size charge corrections, 107 runs: 2 to 4 s each on 4 vCPUs, summing to 4.1 min.", "Its runs, timed or not, include those on the perfect crystal, and any on an element, but not those behind its hull of competing phases."]}}